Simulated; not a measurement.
{"formula": "Pt3Cu3Al2", "space_group": "Pmmm", "property": "Bader charges", "method": {"name": "r²SCAN, with Bader's analysis of the density", "program": "our DFT code", "known_error": "In our tests on over 100 crystals, our DFT code's and VASP's mean charges of an element differed by 0.01 e in the median, and by about 0.3 e at most, in perchlorates, where our DFT code's match a calculation with all the electrons."}, "notes": ["Sites are numbered by element in the order of the structure's list, and are given only where an element's atoms differ by 0.05 e or more.", "A Bader charge is not an oxidation state: in a salt it's usually smaller, and in an alloy it also counts how the atoms share the space.", "Our own script averages the atoms' charges, and gives any maximum of the density on a bond between two like atoms of a non-metal or metalloid to those atoms.", "Electrons between the atoms, as in an electride, count as an atom's unless the density has a maximum there.", "The values leave out spin–orbit coupling."], "values": {"mean_charges_e": {"Pt": -1.41, "Cu": 0.06, "Al": 2.03}, "charges_of_unlike_sites_e": {"Pt1": -1.23, "Pt2": -1.73, "Pt3": -1.28, "Cu1": -0.09, "Cu2": 0.14}, "mean_basin_volumes_Å3": {"Pt": 20.5, "Cu": 11.5, "Al": 5.6}}, "structure": {"cell": {"a": 3.854, "b": 3.923, "c": 7.097}, "sites": [["Pt", "1a", 0, 0, 0], ["Pt", "1c", 0, 0, 0.5], ["Pt", "1f", 0.5, 0.5, 0], ["Cu", "1h", 0.5, 0.5, 0.5], ["Cu", "2r", 0, 0.5, 0.2565], ["Al", "2s", 0.5, 0, 0.2483]], "relaxed_in": "r²SCAN", "starting_structure": "a calculated one from the Alexandria database"}, "ground_state": {"method": "r²SCAN", "program": "our DFT code", "energy_above_hull_meV_per_atom": 35, "magnetic_order": "none"}, "run_times": {"this_property": ["Our DFT code, r²SCAN single point with Bader charges (8 atoms, 810 k-points): 44 s on 4 vCPUs (AMD EPYC)."]}}